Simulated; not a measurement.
{"formula": "SrAg5Ga7", "space_group": "Imm2", "property": "plasma frequency and Fermi velocity", "method": {"name": "r²SCAN", "program": "The DFT code and BoltzTraP2 26.3.1", "known_error": "In our tests on 28 metals, its plasma frequencies missed the measured ones by 13% in the median and were mostly too high, most of all in the magnets Fe and FeSn, at 1.7 and 2.6 times the measured."}, "notes": ["BoltzTraP2 interpolated the bands from 991 irreducible k-points. The sums over the Fermi surface are at 300 K, without spin–orbit coupling. The plasma frequency is Drude's, unscreened. All electrons are taken to have one mean free path λ, which isn't calculated. Correlations that make electrons heavier are left out."], "values": {"plasma_frequency_eV": 4.62, "rms_fermi_velocity_1e5_m_per_s": 7.79, "resistivity_times_mean_free_path_1e-16_ohm_m2": 18.7, "lowest_plasma_frequency_eV": 4.31, "highest_plasma_frequency_eV": 4.9, "resistivity_times_mean_free_path_along_best_axis_1e-16_ohm_m2": 17.3, "resistivity_times_mean_free_path_along_worst_axis_1e-16_ohm_m2": 21.2}, "structure": {"cell": {"a": 5.626, "b": 9.343, "c": 9.199}, "sites": [["Sr", "2a", 0, 0, 0], ["Ag", "2b", 0, 0.5, 0.2916], ["Ag", "8e", 0.2485, 0.2554, 0.7437], ["Ga", "2a", 0, 0, 0.3587], ["Ga", "2a", 0, 0, 0.6432], ["Ga", "2b", 0, 0.5, 0.7375], ["Ga", "4d", 0, 0.2803, 0.4923], ["Ga", "4d", 0, 0.3565, 0.0067]], "relaxed_in": "r²SCAN", "starting_structure": "a calculated one from the Alexandria database"}, "ground_state": {"method": "r²SCAN", "program": "dft", "energy_above_hull_meV_per_atom": 79, "magnetic_order": "none"}, "notes_on_the_results": {"notes": ["The plasma frequency is 4.90 eV along a, 4.63 along b and 4.31 along c, with a root mean square of 4.62. On their own k-mesh, these sums have 0.25 states per eV and atom at the Fermi level.", "The resistivity times λ is 17.3 × 10⁻¹⁶ Ω m² along a, 17.9 along b and 21.2 along c, with a harmonic mean of 18.7."]}, "run_times": {"this_property": ["r²SCAN single point with band energies, 7 runs (13 atoms, 180 k-points): from 14 s (bands at 59 k-points) to 82 s (bands at 991 k-points) on 16 vCPUs, summing to 5.2 min.", "BoltzTraP2, band interpolation and Boltzmann transport, 4 runs (13 atoms, 5 bands): from 7 s (59 irreducible k-points) to 10 s (991 irreducible k-points) on 4 vCPUs (AMD EPYC), summing to 32 s.", "Together these used 85 vCPU-minutes."]}}